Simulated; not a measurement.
{"formula": "Nb5W4Mo", "space_group": "P4/mmm", "property": "orbital make-up of the electronic states", "method": {"name": "r²SCAN, with Löwdin's projections of the states", "program": "our DFT code", "known_error": "In our tests on 61 crystals, our DFT code and VASP agreed within 0.05 eV on a centre and 1 point on a share nine times in ten, but another choice of orbitals often changes a share by 10 to 60% of itself, and typically moves a centre by 0.1 eV, or by 0.3 for an early metal's d and 0.7 for a metal's p."}, "notes": ["Our DFT code projects the states on free atoms' orbitals, made orthogonal by Löwdin's method, and our own script averages over energy, so counts and shares are approximate.", "A shell's centre is the mean energy of the middle 80% of its filled states, over all its element's atoms, and its marks are the means around their 10% and 90% points. Its count includes its share of the bonds, so a formally empty shell has one too.", "Energies are from the Fermi level, and states are counted down to −17 eV. A shell may have gaps between its marks, so its centre is a mean and needn't be a level. Weight in a distant band can pull a mark far out, and the centre too.", "Densities of states are of both spins, and are converged to about 5%, except beside narrow peaks and in dips. Those at the Fermi level are averaged over about 0.1 eV, so beside a steep edge they take in its tail.", "The rest of the states lies in shells that aren't named, such as most elements' outer s, or in no orbital, as between the atoms. Most metals' empty p shells aren't projected on, so their neighbours' counts and shares take in part of that weight.", "These states are calculated without spin–orbit coupling, which would split W 5d."], "structure": {"cell": {"a": 3.224, "c": 16.143}, "sites": [["Nb", "1a", 0, 0, 0], ["Nb", "2g", 0, 0, 0.2003], ["Nb", "2g", 0, 0, 0.4007], ["W", "2h", 0.5, 0.5, 0.1], ["W", "2h", 0.5, 0.5, 0.3002], ["Mo", "1d", 0.5, 0.5, 0.5]], "relaxed_in": "r²SCAN", "starting_structure": "a calculated one from the Alexandria database"}, "values": {"filled_shells": {"Nb 4d": {"electrons_per_atom": 4.2, "centre_eV": -2.12, "lower_mark_eV": -4.1, "upper_mark_eV": -0.5}, "W 5d": {"electrons_per_atom": 4.9, "centre_eV": -2.01, "lower_mark_eV": -3.9, "upper_mark_eV": -0.5}, "Mo 4d": {"electrons_per_atom": 5.3, "centre_eV": -1.93, "lower_mark_eV": -3.7, "upper_mark_eV": -0.5}}, "states_at_the_fermi_level_per_eV_per_atom": 0.58, "mean_states_per_eV_per_atom_in_ranges_from_the_fermi_level": {"−1.5 to 0 eV": 1.26, "−0.3 to 0 eV": 0.8, "0 to 0.3 eV": 0.5, "0 to 1.5 eV": 0.43}, "shares_at_the_fermi_level_percent": {"Nb 4d": 36, "W 5d": 35, "Mo 4d": 9, "the rest": 20}, "states_at_the_fermi_level_per_eV_per_atom_of_its_element": {"Nb 4d": 0.41, "W 5d": 0.51, "Mo 4d": 0.51}}, "ground_state": {"method": "r²SCAN", "program": "our DFT code", "energy_above_hull_meV_per_atom": 23, "magnetic_order": "none"}, "notes_on_the_results": {"notes": ["Within 1.5 eV of the Fermi level the density of states, per eV and atom and averaged over about 0.1 eV, is highest (1.78) at −0.80 eV. It stays above half of that from −2.38 to −0.18 eV, which reaches beyond those 1.5 eV. Within 1.5 eV of the Fermi level it is lowest (0.34) at +1.30 eV."]}, "run_times": {"this_property": ["Our DFT code, r²SCAN single point with density of states (10 atoms, 363 k-points, 1,600-point k-mesh for the density of states): 19 s on 16 vCPUs (AMD EPYC)."]}}